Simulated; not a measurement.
{"formula": "BeF2", "space_group": "P6_222", "property": "electronic permittivity and Born charges", "method": {"name": "HSE06 perturbation theory, with the ions held, on the structure from r²SCAN", "program": "dft", "known_error": "In our tests of HSE06 on 19 crystals without moments, the electronic permittivity was typically 2% from the measured one, and at worst 35% too low."}, "notes": ["The indices and the reflectance, at normal incidence, hold well below the gap and above the vibrations, and the polarisability is by Clausius and Mossotti's relation. A single permittivity is a mean over directions, and the single index and the reflectance follow from the mean electronic permittivity. The principal indices are listed lowest first, and the birefringence is their spread.", "Tensors have x along a and y in the plane of a and b, and a Born tensor is that of the atom at its site's listed position, with a row for each direction of the field.", "The remaining notes are on the crystal's structure and ground state.", "A real form can lie above another if it is made at high pressure or temperature. DFT can also misrank two forms, as r²SCAN puts rutile above anatase, and hcp Co above bcc.", "The gap of a halide in r²SCAN is typically 25 to 35% too narrow, by our tests."], "caution": "Some of these results are doubtful; see the notes after them.", "structure": {"cell": {"a": 4.862, "c": 5.33}, "sites": [["Be", "3c", 0.5, 0, 0], ["F", "6j", 0.2093, 0.4186, 0.5]], "relaxed_in": "r²SCAN", "starting_structure": "a calculated one from the Materials Project"}, "values": {"electronic_permittivity": 1.69, "refractive_index": 1.3, "principal_refractive_indices": [1.3, 1.3, 1.302], "birefringence": 0.002, "reflectance_below_the_gap": 0.017, "electronic_polarisability_Å3_per_formula_unit": 1.63, "electronic_permittivity_tensor": [[1.69, 0, 0], [0, 1.69, 0], [0, 0, 1.7]], "born_charges_e": [{"site": "Be", "mean": 1.87, "tensor": [[1.78, 0, 0], [0, 1.95, 0], [0, 0, 1.89]]}, {"site": "F", "mean": -0.94, "tensor": [[-1.24, 0, 0.45], [0, -0.63, 0], [0.45, 0, -0.94]]}]}, "measured": ["Measured on BeF2 (amorphous): refractive index 1.275 (visible light, printed wavelength doubtful).", "Measured on BeF2 (amorphous): refractive index 1.275 (at 589 nm).", "Measured on BeF2 (amorphous, glass): refractive index 1.27 (at 589 nm)."], "ground_state": {"method": "r²SCAN", "program": "dft", "energy_above_hull_meV_per_atom": 10, "magnetic_order": "none"}, "notes_on_the_results": {"notes": ["The structure's stability wasn't tested in HSE06. In r²SCAN a vibration at Γ is imaginary, at 61i cm⁻¹.", "The remaining notes are on the crystal's structure and ground state.", "The crystal lies 10 meV per atom above another structure of this formula, a measured one (COD 4324085) in space group P3_121."]}, "run_times": {"this_property": ["HSE06 single point (9 atoms, 3×3×3 k-mesh): 12 s on 16 vCPUs (Intel Xeon).", "HSE06 DFPT permittivity and Born charges with their ground state (9 atoms, 3×3×3 k-mesh, further k-points of its own for the field's response): 14 s on 16 vCPUs (Intel Xeon).", "Together these used 6.9 vCPU-minutes."]}}